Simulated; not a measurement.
{"formula": "ScAu4Al3", "space_group": "R-3m", "property": "relaxed structure and formation energy", "method": {"name": "r²SCAN", "program": "our DFT code", "known_error": "On alloys and other crystals with few anions or none in our tests, it missed measured formation enthalpies by 0.05 eV per atom and volumes by 1.5% on average. Its competing phases and elements may have used any of our builds. Put on one zero, their energies agreed within 0.13 meV per atom in nine of ten, but about one magnetic run in fifty ended in another state."}, "notes": ["A learned potential took the relaxation's first steps, and DFT finished it. No distortion of lower symmetry was looked for, except any that an order of spins or orbitals brings, so the crystal may be unstable against one.", "The values with spin–orbit coupling rest on a further run, with no atom moved. All the others leave it out. In our tests on six compounds, our DFT code and VASP differed by 0.01 eV per atom on average in the coupling's effect on the formation energy.", "The hull is built from a list of measured and predicted phases of these elements, in the same method. Most of those were relaxed by a learned potential and then loosely by DFT, which in a few left the potential's cell as it was.", "In our tests the cohesive energies of 22 transition metals missed by 0.4 eV per atom on average, and a compound carries its elements' errors in proportion.", "The states at the Fermi level are averaged over about 0.1 eV.", "A label such as Au1 counts that element's sites, in the structure's order.", "The formation energy is relative to hcp Sc (ferromagnetic in r²SCAN, unlike the real metal; the moments lower that metal by about 40 meV per Sc atom), fcc Au and fcc Al.", "Our list of phases has no other structure of this formula, so none was compared."], "values": {"formation_energy_eV_per_atom": -0.508, "energy_above_hull_meV_per_atom": 103, "cohesive_energy_eV_per_atom": 4.07, "band_gap_eV": 0.0, "states_at_fermi_level_per_eV_per_atom": 0.39, "unenhanced_sommerfeld_coefficient_mJ_per_K2_per_mol_of_atoms": 0.91, "density_g_per_cm3": 11.11, "volume_Å3_per_atom": 17.07, "magnetic_order": "none", "formation_energy_with_spin_orbit_eV_per_atom": -0.535, "band_gap_with_spin_orbit_eV": 0.0, "states_at_fermi_level_with_spin_orbit_per_eV_per_atom": 0.36, "dimensions_of_bonding": 3, "is_polar": false, "nearest_neighbours_Å": {"Au–Al": 2.61, "Sc–Au": 2.9}, "neighbours": {"Sc": "8 Au (6 at 2.90 and 2 at 3.13 Å) and 6 Al at 3.20 Å", "Au1": "7 Al (3 at 2.71, 3 at 2.82 and 1 at 3.01 Å), 6 Au (3 at 3.10 and 3 at 3.13 Å) and 1 Sc at 3.13 Å", "Au2": "5 Al (3 at 2.61, 1 at 2.66 and 1 at 3.29 Å), 3 Sc at 2.90 Å and 3 Au at 3.10 Å", "Al1": "8 Au (2 at 2.66 and 6 at 2.71 Å) [cube]", "Al2": "8 Au at 2.61 to 3.29 Å and 3 Sc at 3.20 Å"}, "shortest_distances_of_other_pairs_Å": {"Al–Al": 3.31}, "lowest_mixture_of_other_formulas": [{"formula": "AuAl2", "space_group": "Fm-3m", "share_of_atoms": 0.487, "formation_energy_eV_per_atom": -0.483, "structure_is_from": "the Materials Project"}, {"formula": "ScAu2", "space_group": "I4/mmm", "share_of_atoms": 0.375, "formation_energy_eV_per_atom": -0.874, "structure_is_from": "the Materials Project"}, {"formula": "Au7Al4", "space_group": "P2_1/m", "share_of_atoms": 0.138, "formation_energy_eV_per_atom": -0.349, "structure_is_from": "our own calculations"}], "energy_above_that_mixture_meV_per_atom": 103}, "structure": {"cell": {"a": 4.422, "c": 24.195}, "sites": [["Sc", "3a", 0, 0, 0], ["Au", "6c", 0, 0, 0.1294], ["Au", "6c", 0, 0, 0.39], ["Al", "3b", 0, 0, 0.5], ["Al", "6c", 0, 0, 0.2539]], "relaxed_in": "r²SCAN", "before_relaxation": {"source": "a calculated one from the Alexandria database", "space_group": "R-3m", "cell": {"a": 4.458, "c": 24.382}, "sites": [["Sc", "3a", 0, 0, 0], ["Au", "6c", 0, 0, 0.1281], ["Au", "6c", 0, 0, 0.3888], ["Al", "3b", 0, 0, 0.5], ["Al", "6c", 0, 0, 0.2563]]}}, "notes_on_the_results": {"notes": ["No lower state came from starting with parallel or opposed spins."]}, "run_times": {"relaxation_and_ground_state": ["The learned potential PET-MAD, first guess at the structure, which DFT may not use (8 atoms): 15 s on 4 vCPUs (Intel Xeon).", "Our DFT code, r²SCAN single point, 7 runs: from 10 s (8 atoms, 256 k-points, spin-polarised, light settings) to 22 s (16 atoms, 128 k-points, spin-polarised, light settings) on 4 vCPUs (Intel Xeon), summing to 1.7 min.", "Our DFT code, r²SCAN single point, 2 runs (16 atoms, 128 k-points, spin-polarised, light settings): 10 to 16 s each on 16 vCPUs.", "Our DFT code, r²SCAN relaxation, 2 runs (8 atoms): 7 s (338 k-points, 5 steps) and 10 s (722 k-points, 4 steps) on 16 vCPUs (AMD EPYC).", "Our DFT code, r²SCAN single point with band energies (8 atoms, 392 k-points, bands at 180 k-points): 11 s on 16 vCPUs (AMD EPYC).", "Our DFT code, r²SCAN single point with density of states (8 atoms, 196 k-points, 1,568-point k-mesh for the density of states): 9 s on 4 vCPUs (Intel Xeon).", "Our DFT code, r²SCAN+SOC single point with density of states (8 atoms, 196 k-points, 1,568-point k-mesh for the density of states): 21 s on 16 vCPUs (AMD EPYC).", "Together these used 28 vCPU-minutes."]}}